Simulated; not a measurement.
{"formula": "Pd6ZnSi", "space_group": "I4/mmm", "property": "Bader charges", "method": {"name": "r²SCAN, with Bader's analysis of the density", "program": "our DFT code", "known_error": "In our tests on over 100 crystals, our DFT code's and VASP's mean charges of an element differed by 0.01 e in the median, and by about 0.3 e at most, in perchlorates, where our DFT code's match a calculation with all the electrons."}, "notes": ["Sites are numbered by element in the order of the structure's list, and are given only where an element's atoms differ by 0.05 e or more.", "A Bader charge is not an oxidation state: in a salt it's usually smaller, and in an alloy it also counts how the atoms share the space.", "Our own script averages the atoms' charges, and gives any maximum of the density on a bond between two like atoms of a non-metal or metalloid to those atoms.", "Electrons between the atoms, as in an electride, count as an atom's unless the density has a maximum there."], "structure": {"cell": {"a": 4.07, "c": 13.76}, "sites": [["Pd", "4e", 0, 0, 0.2511], ["Pd", "8g", 0, 0.5, 0.1092], ["Zn", "2a", 0, 0, 0], ["Si", "2b", 0, 0, 0.5]], "relaxed_in": "r²SCAN", "starting_structure": "a calculated one from the Alexandria database"}, "values": {"mean_charges_e": {"Pd": -0.23, "Zn": 0.62, "Si": 0.79}, "charges_of_unlike_sites_e": {"Pd1": -0.09, "Pd2": -0.31}, "mean_basin_volumes_Å3": {"Pd": 15.6, "Zn": 9.6, "Si": 10.7}}, "ground_state": {"method": "r²SCAN", "program": "our DFT code", "energy_above_hull_meV_per_atom": 86, "magnetic_order": "none"}, "run_times": {"this_property": ["Our DFT code, r²SCAN single point with Bader charges (8 atoms, 800 k-points): 24 s on 4 vCPUs (AMD EPYC)."]}}